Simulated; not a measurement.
{"formula": "CaMg2Bi2", "space_group": "P-3m1", "property": "the gap, split-off energies, and Rashba and valley splittings of an insulator", "method": {"name": "a study of the band edges with spin–orbit coupling, starting from the crystal as relaxed in r²SCAN+rVV10", "program": "dft", "settings": {"functional": "r2SCAN"}, "run_in": "r²SCAN with spin–orbit coupling", "as_run": ["The DFT code calculated the crystal again in r²SCAN with spin–orbit coupling, self-consistently and with no atom moved."], "in_general": "The DFT code finds the band edges self-consistently with spin–orbit coupling, on the ground state's structure. A Rashba or other linear coefficient is half the slope at which the spins' branches part, from where time reversal joins them. In r²SCAN, split-off energies lie typically 5% under the measurements in Carrier and Wei (arXiv:cond-mat/0403409). One giant Rashba splitting matches Sakano's photoemission (arXiv:1205.3005). The gaps are too narrow. The DFT code gives the levels and spins. Our own scripts take their differences and slopes, and take the crystal field out of a split-off energy by Hopfield's model."}, "notes": ["The DFT code calculated the crystal again in r²SCAN with spin–orbit coupling, self-consistently and with no atom moved.", "The crystal has an inversion, which with time reversal keeps every level twofold, so no band's spins are split."], "structure": {"cell": {"a": 4.735, "c": 7.652}, "sites": [["Ca", "1a", 0, 0, 0], ["Mg", "2d", "1/3", "2/3", 0.3715], ["Bi", "2d", "1/3", "2/3", 0.7591]], "relaxed_in": "r²SCAN+rVV10", "starting_structure": "a measured one from the Crystallography Open Database"}, "values": {"band_gap_with_spin–orbit_coupling_in_r²SCAN_in_eV": 0.5, "split-off_energy_of_the_valence_edge_in_r²SCAN_in_eV": null, "spin_splitting_at_the_valence_edge_in_r²SCAN_in_meV": 0, "linear_coefficient_of_the_valence_edge's_spin_splitting_in_r²SCAN_in_eV_Å": 0, "share_of_Rashba's_pattern_in_the_valence_edge's_spins_in_r²SCAN_in_%": 0, "share_of_the_valence_edge's_spins_on_one_axis_in_r²SCAN_in_%": null, "overall_share_of_the_valence_edge's_spins_on_one_axis_in_r²SCAN_in_%": null, "split-off_energy_of_the_conduction_edge_in_r²SCAN_in_eV": null, "spin_splitting_at_the_conduction_edge_in_r²SCAN_in_meV": 0, "linear_coefficient_of_the_conduction_edge's_spin_splitting_in_r²SCAN_in_eV_Å": 0, "share_of_Rashba's_pattern_in_the_conduction_edge's_spins_in_r²SCAN_in_%": 0, "share_of_the_conduction_edge's_spins_on_one_axis_in_r²SCAN_in_%": null, "overall_share_of_the_conduction_edge's_spins_on_one_axis_in_r²SCAN_in_%": null, "valley_splitting_of_the_valence_edge_in_r²SCAN_in_meV": 0}, "notes_on_the_results": {"notes": ["Band gap with the coupling: 0.50 eV, indirect, from Γ to M, against 1.08 eV without it.", "Without the coupling, the valence edge at Γ has three levels within 123 meV. With it, the second pair of levels there lies 85 meV lower than the first, and the third 1.38 eV lower. The closest fit to one threefold level has a split-off energy of 1.34 eV. That doesn't count as a value, since without the coupling another level lies 1.18 eV lower, and the coupling here may be strong enough to mingle the two.", "Without the coupling, the conduction edge isn't a threefold level that lies clear of the other bands, so it gets no split-off energy."]}, "run_times": {"this_calculation": ["r²SCAN single point, 2 runs (5 atoms): 6 s (75 k-points) and 9 s (288 k-points) on 4 vCPUs (Intel Xeon).", "r²SCAN single point with band energies, 2 runs (5 atoms, 75 k-points): 6 s (bands at 25 k-points) and 10 s (bands at 68 k-points) on 4 vCPUs (Intel Xeon).", "r²SCAN+SOC single point with band energies (5 atoms, 75 k-points, with a search for the band edges over many further k-points): 13 s on 16 vCPUs (AMD EPYC).", "Together these used 5.5 vCPU-minutes."]}}